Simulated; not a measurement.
{"formula": "LaCoGe3", "space_group": "I4mm", "property": "relaxed structure and ground state", "method": {"name": "RPBE", "program": "dft", "in_general": "The crystal is relaxed with density functional theory in a plane-wave PAW code, using RPBE, a GGA functional, with spin. DFT starts from a learned potential's guess (PET-MAD or PET-OMat) where that lies near the starting structure, and from the starting structure too where the guess goes far. A few collinear magnetic orders are tried wherever a moment survives, and the relaxation keeps the starting symmetry unless such an order lowers it. All this is at 0 K, for perfectly ordered crystals, without zero-point energy, spin–orbit coupling, a Hubbard U or long-range dispersion forces."}, "structure": {"cell": {"a": 4.4, "c": 10.02}, "sites": [["La", "2a", 0, 0, 0], ["Co", "2a", 0, 0, 0.334], ["Ge", "2a", 0, 0, 0.5663], ["Ge", "4b", 0, 0.5, 0.2412]], "relaxed_in": "RPBE", "starting_structure": "a measured one from the Crystallography Open Database", "before_relaxation": {"space_group": "I4mm", "cell": {"a": 4.35, "c": 9.868}, "sites": [["La", "2a", 0, 0, 0], ["Co", "2a", 0, 0, 0.3361], ["Ge", "2a", 0, 0, 0.5659], ["Ge", "4b", 0, 0.5, 0.2353]]}}, "values": {"volume_Å3_per_atom": 19.4, "density_g_per_cm3": 7.12, "formation_energy_eV_per_atom": -0.573, "band_gap_eV": 0.0, "magnetic_order": "none"}, "measured": ["Measured at an unlisted temperature: a = 4.350 Å and c = 9.868 Å (Pecharsky et al., Physical Review B 47, 11839, 1993; COD 1527923). The relaxed volume is 3.9% larger. In the measured cell, the relaxed fractional coordinates put every atom within 0.05 Å of its measured place."], "notes_on_the_results": {"notes": ["Relaxed LaCoGe₃: space group I4mm, 5 atoms in the primitive cell, 19.40 Å³ per atom, 7.12 g/cm³", "Neighbours: La has 12 Ge (4 at 3.18, 4 at 3.27 and 4 at 3.40 Å) and 5 Co (1 at 3.35 and 4 at 3.53 Å). Co has 5 Ge (1 at 2.33 and 4 at 2.39 Å) and 5 La (1 at 3.35 and 4 at 3.53 Å). Ge1 has 1 Co at 2.33 Å, 4 Ge at 2.81 Å and 4 La at 3.18 Å. Ge2 has 2 Co at 2.39 Å (134° apart), 6 Ge (2 at 2.81 and 4 at 3.11 Å) and 4 La (2 at 3.27 and 2 at 3.40 Å).", "Formation energy: −0.573 eV per atom, from double hcp La (space group P6_3/mmc), ferromagnetic hcp Co (space group P6_3/mmc) and Ge (space group Fd-3m).", "Magnetism: no moments. No lower state came from starting with parallel or opposed spins.", "Band gap (RPBE): none, so it is a metal. The density of states at the Fermi level, averaged over about 0.1 eV, is 0.40 per eV per atom."]}, "run_times": {"this_calculation": ["RPBE single point, 12 runs: from 9 s (5 atoms, 400 k-points, light settings) to 84 s (10 atoms, 256 k-points, spin-polarised, light settings) on 4 vCPUs, summing to 5.2 min.", "RPBE relaxation (5 atoms, 400 k-points, 6 steps): 15 s on 4 vCPUs (AMD EPYC).", "RPBE single point with band energies (5 atoms, 512 k-points, bands at 199 k-points): 26 s on 4 vCPUs (AMD EPYC).", "Together these used 23 vCPU-minutes."]}}